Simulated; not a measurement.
{"formula": "ScZrTiAl", "space_group": "P4/nmm", "property": "orbital make-up of the electronic states", "method": {"name": "r²SCAN, with Löwdin's projections of the states", "program": "our DFT code", "known_error": "In our tests on 61 crystals, our DFT code and VASP agreed within 0.05 eV on a centre and 1 point on a share nine times in ten, but another choice of orbitals often changes a share by 10 to 60% of itself, and typically moves a centre by 0.1 eV, or by 0.3 for an early metal's d and 0.7 for a metal's p."}, "notes": ["Our DFT code projects the states on free atoms' orbitals, made orthogonal by Löwdin's method, and our own script averages over energy, so counts and shares are approximate.", "A shell's centre is the mean energy of the middle 80% of its filled states, over all its element's atoms, and its marks are the means around their 10% and 90% points. Its count includes its share of the bonds, so a formally empty shell has one too.", "Energies are from the Fermi level, and states are counted down to −17 eV. A shell may have gaps between its marks, so its centre is a mean and needn't be a level. Weight in a distant band can pull a mark far out, and the centre too.", "Densities of states are of both spins, and are converged to about 5%, except beside narrow peaks and in dips. Those at the Fermi level are averaged over about 0.1 eV, so beside a steep edge they take in its tail.", "The rest of the states lies in shells that aren't named, such as most elements' outer s, or in no orbital, as between the atoms. Most metals' empty p shells aren't projected on, so their neighbours' counts and shares take in part of that weight.", "The d shell of Sc is wide enough to take in part of the neighbours' states, so its weight in the filled states and at the Fermi level can be too high."], "values": {"filled_shells": {"Sc 3d": {"electrons_per_atom": 1.9, "centre_eV": -1.14, "lower_mark_eV": -3.1, "upper_mark_eV": -0.2}, "Zr 4d": {"electrons_per_atom": 3.3, "centre_eV": -1.4, "lower_mark_eV": -3.6, "upper_mark_eV": -0.3}, "Ti 3d": {"electrons_per_atom": 2.9, "centre_eV": -1.19, "lower_mark_eV": -3.0, "upper_mark_eV": -0.3}, "Al 3p": {"electrons_per_atom": 2.5, "centre_eV": -2.24, "lower_mark_eV": -3.8, "upper_mark_eV": -0.9}}, "states_at_the_fermi_level_per_eV_per_atom": 0.74, "mean_states_per_eV_per_atom_in_ranges_from_the_fermi_level": {"−1.5 to 0 eV": 1.07, "−0.3 to 0 eV": 0.87, "0 to 0.3 eV": 0.97, "0 to 1.5 eV": 1.05}, "shares_at_the_fermi_level_percent": {"Ti 3d": 34, "Sc 3d": 27, "Zr 4d": 21, "Al 3p": 8, "the rest": 11}, "states_at_the_fermi_level_per_eV_per_atom_of_its_element": {"Sc 3d": 0.78, "Zr 4d": 0.62, "Ti 3d": 0.99, "Al 3p": 0.22}}, "structure": {"origin_choice": 2, "cell": {"a": 4.194, "c": 8.943}, "sites": [["Sc", "2a", 0.75, 0.25, 0], ["Zr", "2c", 0.25, 0.25, 0.2653], ["Ti", "2b", 0.75, 0.25, 0.5], ["Al", "2c", 0.25, 0.25, 0.7298]], "relaxed_in": "r²SCAN", "starting_structure": "a calculated one from the Alexandria database"}, "ground_state": {"method": "r²SCAN", "program": "our DFT code", "energy_above_hull_meV_per_atom": 72, "magnetic_order": "none"}, "notes_on_the_results": {"notes": ["Within 1.5 eV of the Fermi level the density of states, per eV and atom and averaged over about 0.1 eV, is highest (1.43) at −1.20 eV. It stays above half of that from −1.88 to −0.08 eV, which reaches beyond those 1.5 eV. Within 1.5 eV of the Fermi level it is lowest (0.70) at −0.05 eV."]}, "run_times": {"this_property": ["Our DFT code, r²SCAN single point with density of states (8 atoms, 324 k-points, 2,048-point k-mesh for the density of states): 11 s on 16 vCPUs (AMD EPYC)."]}}